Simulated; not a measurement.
{"formula": "GaI2Cl", "space_group": "P-1", "property": "relaxed structure and formation energy", "method": {"name": "r²SCAN+rVV10", "program": "dft", "known_error": "On crystals of molecules or chains in our tests, it missed measured formation enthalpies by 0.07 eV per atom and volumes by 3% on average. Its competing phases and elements may have used any of our builds. Put on one zero, their energies agreed within 0.13 meV per atom in nine of ten, but about one magnetic run in fifty ended in another state."}, "notes": ["The values with spin–orbit coupling rest on a further run, with no atom moved. All the others leave it out.", "The hull is built from a list of measured and predicted phases of these elements, in the same method. Most of those were relaxed by a learned potential and then loosely by DFT, which in a few left the potential's cell as it was.", "The cohesive energy is relative to free atoms, and not to free molecules.", "A label such as I1 counts that element's sites, in the structure's order.", "The formation energy is relative to α-Ga, solid I₂ and Cl₂ molecules.", "In a crystal of molecules, the gap in r²SCAN+rVV10 was typically 35 to 45% narrower than by G₀W₀ in our tests.", "With spin–orbit coupling a gap in r²SCAN+rVV10 is usually too narrow, so it needn't be nearer the real one than the gap without."], "caution": "Some of these results are doubtful; see the notes after them.", "values": {"formation_energy_eV_per_atom": -0.808, "energy_above_hull_meV_per_atom": 9, "cohesive_energy_eV_per_atom": 2.62, "band_gap_eV": 2.52, "gap_is_direct": false, "least_direct_gap_eV": 2.56, "density_g_per_cm3": 4.02, "volume_Å3_per_atom": 37.09, "magnetic_order": "none", "formation_energy_with_spin_orbit_eV_per_atom": -0.8, "band_gap_with_spin_orbit_eV": 2.36, "least_direct_gap_with_spin_orbit_eV": 2.36, "dimensions_of_bonding": 0, "is_polar": false, "nearest_neighbours_Å": {"Ga–Cl": 2.15, "Ga–I": 2.48}, "neighbours": {"Ga": "1 Cl at 2.15 Å and 3 I (1 at 2.48, 1 at 2.66 and 1 at 2.68 Å) [GaClI₃ tetrahedron, angles 95 to 119°]", "I1": "2 Ga at 2.66 and 2.68 Å (85° apart)", "I2": "1 Ga at 2.48 Å", "Cl": "1 Ga at 2.15 Å"}, "shortest_distances_of_other_pairs_Å": {"Ga–Ga": 3.59}, "lowest_mixture_of_other_formulas": [{"formula": "GaI3", "space_group": "P2_1/c", "share_of_atoms": 0.667, "formation_energy_eV_per_atom": -0.543, "structure_is_from": "the Materials Project"}, {"formula": "GaCl3", "space_group": "P2_1/c", "share_of_atoms": 0.333, "formation_energy_eV_per_atom": -1.366, "structure_is_by_analogy": true}], "energy_above_that_mixture_meV_per_atom": 9}, "structure": {"cell": {"a": 7.324, "b": 7.965, "c": 7.396, "alpha": 59.33, "beta": 60.49, "gamma": 56.86}, "sites": [["Ga", "2i", 0.0186, 0.3602, 0.3591], ["I", "2i", 0.1499, 0.6699, 0.2169], ["I", "2i", 0.339, 0.0231, 0.3073], ["Cl", "2i", 0.2626, 0.5049, 0.7626]], "relaxed_in": "r²SCAN+rVV10", "before_relaxation": {"source": "a calculated one from the Open Quantum Materials Database", "space_group": "P-1", "cell": {"a": 7.593, "b": 7.764, "c": 7.802, "alpha": 66.27, "beta": 65.83, "gamma": 65.61}, "sites": [["Ga", "2i", 0.0678, 0.3468, 0.3443], ["I", "2i", 0.003, 0.7349, 0.2676], ["I", "2i", 0.4225, 0.1755, 0.1811], ["Cl", "2i", 0.1783, 0.6889, 0.6984]]}}, "notes_on_the_results": {"notes": ["DFT reaches this structure both by itself and after a learned potential has taken the relaxation's first steps. No distortion of lower symmetry was looked for, except any that an order of spins or orbitals brings, so the crystal may be unstable against one.", "The crystal's relaxation moved far from the starting structure.", "Through its 3 I and 1 Cl, Ga shares an edge with 1 Ga.", "The strongest bonds, judged by their lengths, form separate Ga₂I₄Cl₂ groups, and the shortest contact between those is Ga–Cl at 3.64 Å.", "The GaCl₃ in the mixture lies 5 meV per atom below a measured form, which is in space group C2/m (COD 8103997).", "No moments survive from a start with parallel spins.", "The band gap is indirect, from a point near k = (0.23, 0.28, 0.18) to Γ. At their nearest, the two edges' k-points lie 0.24 Å⁻¹ apart. The least direct gap lies at Γ. Here k is in the reciprocal axes of the conventional cell."]}, "run_times": {"relaxation_and_ground_state": ["The learned potential PET-MAD, first guess at the structure, which DFT may not use (8 atoms): 12 s on 4 vCPUs (Intel Xeon).", "r²SCAN+rVV10 single point, 3 runs (8 atoms, 3×3×3 k-mesh): from 4 s to 9 s (spin-polarised) on 4 vCPUs (AMD EPYC), summing to 21 s.", "r²SCAN+rVV10 relaxation, 5 runs (8 atoms): from 4 s (36 k-points, 2 steps) to 21 s (3×3×3 k-mesh, 16 steps) on 16 vCPUs, summing to 48 s.", "r²SCAN+rVV10 single point with band energies, 2 runs (8 atoms, 36 k-points): 5 s (bands at 46 k-points) and 17 s (bands at 155 k-points) on 16 vCPUs.", "r²SCAN+rVV10 single point with band energies (8 atoms, 36 k-points, bands at 15 k-points): 6 s on 4 vCPUs (AMD EPYC).", "r²SCAN+rVV10+SOC single point with band energies, 2 runs (8 atoms, 3×3×3 k-mesh): 7 s (with a search for the band edges over many further k-points) and 9 s (bands at 13 k-points) on 16 vCPUs.", "Together these used 26 vCPU-minutes."]}}